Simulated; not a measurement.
{"formula": "ZnSc3N2", "space_group": "P6_3/mmc", "property": "orbital make-up of the electronic states", "method": {"name": "r²SCAN, with Löwdin's projections of the states", "program": "our DFT code", "known_error": "In our tests on 61 crystals, our DFT code and VASP agreed within 0.05 eV on a centre and 1 point on a share nine times in ten, but another choice of orbitals often changes a share by 10 to 60% of itself, and typically moves a centre by 0.1 eV, or by 0.3 for an early metal's d and 0.7 for a metal's p."}, "notes": ["Our DFT code projects the states on free atoms' orbitals, made orthogonal by Löwdin's method, and our own script averages over energy, so counts and shares are approximate.", "A shell's centre is the mean energy of the middle 80% of its filled states, over all its element's atoms, and its marks are the means around their 10% and 90% points. Its count includes its share of the bonds, so a formally empty shell has one too.", "What a shell has below the lowest energy that is counted, as in the 2s bands of N, O and F, is left out, so its count can be short.", "In our tests against measurement (in arXiv:1505.05245 and arXiv:2007.11150), r²SCAN put the d states of Zn and Cd 1.6 to 3.2 eV too high.", "Energies are from the Fermi level, and states are counted down to −12 eV, or −17 for Zn 3d. A shell may have gaps between its marks, so its centre is a mean and needn't be a level. Weight in a distant band can pull a mark far out, and the centre too.", "Densities of states are of both spins, and are converged to about 5%, except beside narrow peaks and in dips. Those at the Fermi level are averaged over about 0.1 eV, so beside a steep edge they take in its tail.", "The rest of the states lies in shells that aren't named, such as most elements' outer s, or in no orbital, as between the atoms. Most metals' empty p shells aren't projected on, so their neighbours' counts and shares take in part of that weight.", "The d shell of Sc is wide enough to take in part of the neighbours' states, so its weight in the filled states and at the Fermi level can be too high."], "caution": "The crystal's structure or ground state is in some doubt; see the notes after the results.", "structure": {"cell": {"a": 3.192, "c": 19.443}, "sites": [["Zn", "2b", 0, 0, 0.25], ["Sc", "2a", 0, 0, 0], ["Sc", "4f", "1/3", "2/3", 0.1299], ["N", "4f", "1/3", "2/3", 0.5684]], "relaxed_in": "r²SCAN", "starting_structure": "a calculated one from the Open Quantum Materials Database"}, "values": {"filled_shells": {"Zn 3d": {"electrons_per_atom": 10.0, "centre_eV": -6.85, "lower_mark_eV": -7.0, "upper_mark_eV": -6.7}, "Sc 3d": {"electrons_per_atom": 1.6, "centre_eV": -2.73, "lower_mark_eV": -5.0, "upper_mark_eV": -0.2}, "N 2p": {"electrons_per_atom": 4.3, "centre_eV": -3.91, "lower_mark_eV": -5.2, "upper_mark_eV": -3.0}}, "states_at_the_fermi_level_per_eV_per_atom": 0.5, "mean_states_per_eV_per_atom_in_ranges_from_the_fermi_level": {"−1.5 to 0 eV": 0.33, "−0.3 to 0 eV": 0.52, "0 to 0.3 eV": 0.38, "0 to 1.5 eV": 0.41}, "shares_at_the_fermi_level_percent": {"Sc 3d": 72, "N 2p": 3, "the rest": 25}, "states_at_the_fermi_level_per_eV_per_atom_of_its_element": {"Zn 3d": 0.009, "Sc 3d": 0.72, "N 2p": 0.041}}, "ground_state": {"method": "r²SCAN", "program": "our DFT code", "energy_above_hull_meV_per_atom": 97, "magnetic_order": "ferromagnetic", "kind_of_order_is_decided_in_this_method": false}, "notes_on_the_results": {"notes": ["Within 1.5 eV of the Fermi level the density of states, per eV and atom and averaged over about 0.1 eV, is highest (0.87) at +1.45 eV. Within 1.5 eV of the Fermi level it is lowest (0.003) at the lower end of that range.", "The remaining notes are on the crystal's structure and ground state.", "DFT often gives a metal weak moments that the real one lacks, so this one's may not be real."]}, "run_times": {"this_property": ["Our DFT code, r²SCAN single point with density of states (12 atoms, 507 k-points, 2,304-point k-mesh for the density of states, spin-polarised): 62 s on 16 vCPUs (Intel Xeon)."]}}